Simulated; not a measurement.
{"material": "amorphous SiO₂/largely crystalline HfO₂ with an oxide layer of 50% B and 50% Sr", "family": "dipole layers between amorphous silica and largely crystalline hafnia", "design": {"dopant": "B", "codopant": "Sr", "share": 50}, "added_cations_1e14_per_cm2": {"B": 3.63, "Sr": 3.63}, "method": "Learned potentials made this structure. NEP89 quenched the two films, and PET-MAD relaxed them, and then, with every mass set to 25 u, melted the middle of the stack at 5000 K, held it at 3200 K for 4.5 ps, cooled it to 1400 K in 9 ps and then to 100 K, and relaxed it. r²SCAN at 500 eV (PAW, Γ point, dipole correction) then relaxed it for up to 12 steps, towards 0.12 eV/Å. Atoms tagged 0 stayed where the potentials put them, and those tagged 2 moved as one body. The undoped stacks' and crystalline oxides' values were calculated beforehand in the DFT code, with the same PAW files. A threshold shift is the vacuum step of a blank, which is the same stack with a layer of HfO₂, less this stack's.", "check_against_measurements": "This method missed its check: for six elements, differences between mean shifts were 0.32 V off, where 0.25 was allowed and predicting no change gives 0.44. That supports a large change's direction, and not its size. The other quantities are unchecked. No measured shift was compared for B. Measured with Sr alone, in other stacks: the most negative of five caps of unknown dose (Kirsch et al., Applied Physics Letters, 2008), whose shifts were 0.25 to 0.6 V in size (Sivasubramani et al., VLSI Symposium 2007).", "limits": "There is no silicon channel, gate metal or fixed charge, and the layer was put at the interface by hand. The potentials have no explicit long-range electrostatics. PET-MAD's energies favour large dipoles more than r²SCAN's do, so it probably exaggerates differences between layers. The slab's free faces can set its gap. The melt's height is fixed by an assumed volume for each oxide, which the added thickness mostly repeats.", "note": "This is one small glass. Its step scatters from glass to glass by 0.6 to 1.2 V, depending on the layer, so only the mean of many is a prediction. A state's shares are as the DFT code divides it among the atoms, and another division would give other shares.", "zero_of_the_shifts": "The blank only adds HfO₂ to HfO₂, which should shift nothing, yet its vacuum step lies 0.26 ± 0.05 V from that of the stack with no layer, for an unknown cause. So the zero of these shifts is unsure by about that much, and those from the blank were mostly more negative than the measured ones.", "threshold_shift_of_all_cells_V": {"mean": -0.779, "standard_error": 0.09, "cells": 127, "mean_from_the_stack_with_no_layer": -0.516}, "r2SCAN": {"vacuum_step_hafnia_less_silica_eV": -0.244, "slab_gap_eV": 3.196, "highest_filled_state_shares": {"O": 0.93, "Si": 0.0, "Hf": 0.01, "Sr": 0.04, "B": 0.02}, "lowest_empty_state_shares": {"O": 0.62, "Si": 0.37, "Hf": 0.0, "Sr": 0.01, "B": 0.0}, "threshold_shift_V": -1.547, "largest_force_left_eV_per_angstrom": 0.103, "dopants": {"B": {"effective_coordination_number": 2.96, "oxygen_bond_angstrom": 1.377, "share_of_its_oxygens_on_Si": 0.08, "share_of_its_oxygens_on_Hf": 0.75}, "Sr": {"effective_coordination_number": 4.91, "oxygen_bond_angstrom": 2.492, "share_of_its_oxygens_on_Si": 0.33, "share_of_its_oxygens_on_Hf": 0.6}}, "Si_O_Si_bridges": 44, "oxygens_on_one_Si": 7, "O_O_bonds": 0}, "structure_from_the_learned_potentials": {"cell_angstrom": [10.5, 10.5, 29.0], "elements": "O O Si O Si O Si O O O O Si O Si O O Si O O O O O O Si O O O O Si O O O Si Si Si O O Si O O Si O Si O O Si Si O O Si O Si Si O Si Si O O O O O O O O O O O Si O O Si Si Hf O O Hf O Hf Hf O O O O O O Hf O Hf O O O O O Hf Hf O Hf Hf O O Hf Hf O O Hf Hf Hf O O Hf O Hf O O O O O O Hf Hf O O O Hf O Hf O O O O O O O O O O O O Hf O O O Hf Hf O O Sr O O O O B O O B Sr B Sr O B Sr O", "tags": "111000110001001010101111110011110111101001001100010100001011100110110101222222112212222211212222122111211211212111222212121211211121111121121121111111111111111111", "positions_angstrom": [[8.039, 3.245, 10.568], [3.531, 5.52, 9.958], [0.496, 6.322, 11.0], [10.055, 2.446, 9.048], [4.059, 4.326, 6.098], [10.076, 6.903, 7.889], [3.329, 6.472, 11.262], [8.568, 1.196, 12.873], [9.13, 8.247, 6.011], [6.52, 6.773, 7.852], [8.006, 0.011, 5.943], [4.593, 9.106, 10.903], [5.602, 4.932, 6.032], [1.937, 6.441, 5.79], [1.056, 7.308, 9.837], [5.473, 0.71, 6.68], [6.112, 5.608, 12.057], [7.048, 4.171, 8.084], [7.183, 6.85, 12.221], [9.766, 10.467, 7.796], [8.849, 0.422, 10.244], [5.629, 8.243, 10.002], [4.347, 0.062, 10.166], [3.434, 1.277, 9.556], [4.02, 2.83, 9.765], [9.784, 7.017, 11.808], [3.003, 5.303, 5.252], [2.064, 6.485, 7.415], [9.126, 0.129, 11.8], [6.491, 4.416, 13.007], [1.685, 3.79, 9.25], [4.575, 6.138, 12.243], [3.913, 1.186, 6.524], [8.335, 7.702, 11.477], [7.13, 4.109, 9.7], [5.108, 9.299, 12.425], [1.849, 6.087, 11.883], [9.46, 9.825, 6.306], [6.233, 5.213, 10.415], [7.665, 1.368, 8.137], [1.809, 9.397, 6.047], [8.102, 7.697, 9.853], [6.841, 5.403, 7.029], [6.835, 9.361, 8.056], [8.388, 9.196, 12.102], [0.344, 3.425, 10.048], [6.793, 7.977, 8.911], [0.389, 10.054, 5.522], [3.007, 0.001, 5.814], [2.652, 1.015, 14.211], [3.948, 2.685, 5.805], [3.238, 4.167, 9.13], [1.074, 7.456, 8.25], [0.328, 6.162, 5.485], [9.141, 1.09, 8.812], [9.542, 6.713, 6.363], [3.389, 2.25, 14.837], [3.537, 4.511, 7.578], [2.53, 1.254, 12.596], [3.494, 10.135, 14.38], [10.304, 4.909, 10.516], [3.166, 1.264, 7.97], [1.465, 8.93, 7.61], [0.513, 2.657, 11.491], [3.326, 8.081, 10.966], [2.218, 7.992, 5.285], [0.252, 0.032, 11.927], [5.008, 9.675, 14.017], [8.254, 5.712, 6.249], [1.948, 1.028, 10.131], [6.946, 0.243, 7.186], [1.299, 1.205, 11.595], [9.847, 8.787, 23.311], [2.844, 2.29, 21.742], [8.092, 4.694, 23.738], [8.096, 0.88, 22.223], [9.842, 2.292, 21.739], [4.594, 0.88, 22.226], [4.774, 8.543, 17.087], [8.358, 6.376, 20.12], [2.844, 7.537, 21.726], [1.095, 9.932, 23.743], [9.794, 10.229, 18.876], [8.098, 9.936, 23.744], [9.846, 5.01, 21.923], [6.346, 8.788, 23.315], [6.344, 10.264, 21.934], [1.097, 6.125, 22.206], [0.063, 4.0, 14.874], [7.768, 8.824, 19.515], [4.592, 9.935, 23.748], [9.802, 7.176, 18.129], [9.85, 7.538, 21.723], [2.846, 3.543, 23.324], [6.345, 3.546, 23.319], [8.093, 2.25, 23.695], [1.41, 10.394, 18.262], [9.844, 3.544, 23.321], [9.847, 10.264, 21.927], [0.716, 9.771, 16.511], [4.436, 5.06, 18.172], [7.76, 10.481, 18.4], [4.597, 2.248, 23.699], [1.128, 0.776, 14.734], [2.588, 2.771, 19.551], [1.095, 0.879, 22.221], [9.812, 8.256, 19.729], [0.995, 6.377, 20.045], [1.095, 7.489, 23.682], [10.001, 5.237, 19.032], [1.096, 4.688, 23.739], [9.822, 2.063, 19.616], [6.324, 7.459, 17.625], [2.585, 4.447, 18.464], [6.345, 5.011, 21.918], [8.098, 7.495, 23.677], [6.34, 2.29, 21.739], [2.847, 5.008, 21.925], [2.9, 7.713, 19.554], [8.096, 6.128, 22.204], [1.141, 1.134, 20.109], [4.597, 4.692, 23.74], [4.55, 0.681, 20.092], [2.845, 8.786, 23.314], [1.275, 8.919, 19.738], [6.623, 3.157, 19.637], [1.091, 2.245, 23.696], [8.61, 3.755, 19.6], [5.639, 10.202, 18.178], [4.613, 3.312, 19.469], [6.347, 7.541, 21.725], [6.422, 5.058, 18.909], [0.634, 3.589, 19.645], [7.959, 2.287, 15.59], [4.518, 6.314, 20.106], [4.775, 8.752, 19.772], [4.599, 7.494, 23.677], [3.626, 6.969, 17.754], [6.484, 7.082, 19.591], [2.845, 10.262, 21.93], [6.862, 2.363, 17.726], [3.083, 9.346, 18.018], [4.596, 6.127, 22.204], [8.039, 0.461, 14.751], [8.666, 5.357, 15.269], [5.265, 8.525, 15.139], [8.941, 3.821, 13.093], [9.721, 9.833, 14.683], [4.461, 4.521, 16.362], [6.109, 0.353, 14.25], [7.765, 9.976, 16.494], [4.925, 10.102, 19.4], [10.105, 4.679, 17.124], [9.135, 1.811, 17.626], [8.019, 2.271, 16.985], [8.489, 7.537, 16.14], [9.754, 4.685, 15.732], [1.993, 3.624, 16.223], [2.216, 1.709, 17.902], [0.366, 10.259, 15.307], [5.577, 3.177, 14.901], [7.896, 1.278, 20.067]]}, "structure_after_r2SCAN": {"cell_angstrom": [10.5, 10.5, 29.0], "elements": "O O Si O Si O Si O O O O Si O Si O O Si O O O O O O Si O O O O Si O O O Si Si Si O O Si O O Si O Si O O Si Si O O Si O Si Si O Si Si O O O O O O O O O O O Si O O Si Si Hf O O Hf O Hf Hf O O O O O O Hf O Hf O O O O O Hf Hf O Hf Hf O O Hf Hf O O Hf Hf Hf O O Hf O Hf O O O O O O Hf Hf O O O Hf O Hf O O O O O O O O O O O O Hf O O O Hf Hf O O Sr O O O O B O O B Sr B Sr O B Sr O", "tags": "111000110001001010101111110011110111101001001100010100001011100110110101222222112212222211212222122111211211212111222212121211211121111121121121111111111111111111", "positions_angstrom": [[8.059, 3.248, 10.553], [3.521, 5.522, 9.948], [0.5, 6.326, 10.994], [10.055, 2.446, 9.048], [4.059, 4.326, 6.098], [10.076, 6.903, 7.889], [3.327, 6.47, 11.261], [8.554, 1.197, 12.818], [9.13, 8.247, 6.011], [6.52, 6.773, 7.852], [8.006, 0.011, 5.943], [4.586, 9.099, 10.878], [5.602, 4.932, 6.032], [1.937, 6.441, 5.79], [1.057, 7.32, 9.833], [5.473, 0.71, 6.68], [6.108, 5.595, 12.059], [7.048, 4.171, 8.084], [7.184, 6.834, 12.21], [9.766, 10.467, 7.796], [8.838, 0.392, 10.22], [5.603, 8.227, 9.967], [4.333, 0.054, 10.143], [3.422, 1.275, 9.557], [4.01, 2.827, 9.766], [9.786, 7.022, 11.79], [3.003, 5.303, 5.252], [2.064, 6.485, 7.415], [9.122, 0.112, 11.78], [6.483, 4.389, 12.989], [1.681, 3.786, 9.227], [4.575, 6.131, 12.234], [3.913, 1.186, 6.524], [8.332, 7.691, 11.469], [7.137, 4.113, 9.702], [5.138, 9.296, 12.377], [1.849, 6.08, 11.875], [9.46, 9.825, 6.306], [6.234, 5.21, 10.411], [7.665, 1.368, 8.137], [1.809, 9.397, 6.047], [8.097, 7.69, 9.846], [6.841, 5.403, 7.029], [6.835, 9.361, 8.056], [8.382, 9.182, 12.092], [0.341, 3.436, 10.04], [6.793, 7.977, 8.911], [0.389, 10.054, 5.522], [3.007, 0.001, 5.814], [2.668, 1.015, 14.154], [3.948, 2.685, 5.805], [3.234, 4.164, 9.132], [1.074, 7.456, 8.25], [0.328, 6.162, 5.485], [9.141, 1.09, 8.812], [9.542, 6.713, 6.363], [3.41, 2.245, 14.778], [3.537, 4.511, 7.578], [2.544, 1.26, 12.537], [3.503, 10.128, 14.304], [10.313, 4.927, 10.478], [3.166, 1.264, 7.97], [1.465, 8.93, 7.61], [0.515, 2.664, 11.476], [3.318, 8.077, 10.962], [2.218, 7.992, 5.285], [0.248, 0.025, 11.884], [5.021, 9.675, 13.968], [8.254, 5.712, 6.249], [1.926, 1.027, 10.096], [6.946, 0.243, 7.186], [1.29, 1.205, 11.568], [9.914, 8.785, 23.225], [2.91, 2.287, 21.656], [8.159, 4.691, 23.652], [8.163, 0.877, 22.137], [9.908, 2.29, 21.654], [4.661, 0.877, 22.14], [4.817, 8.535, 17.026], [8.437, 6.378, 20.029], [2.911, 7.535, 21.64], [1.162, 9.929, 23.657], [9.845, 10.219, 18.773], [8.165, 9.934, 23.658], [9.912, 5.008, 21.837], [6.413, 8.786, 23.229], [6.411, 10.262, 21.848], [1.164, 6.123, 22.12], [0.125, 4.016, 14.79], [7.825, 8.821, 19.446], [4.659, 9.933, 23.663], [9.869, 7.175, 18.047], [9.917, 7.536, 21.637], [2.913, 3.541, 23.238], [6.412, 3.544, 23.233], [8.16, 2.248, 23.609], [1.467, 10.384, 18.18], [9.91, 3.542, 23.236], [9.914, 10.262, 21.842], [0.759, 9.751, 16.422], [4.497, 5.062, 18.095], [7.814, 10.47, 18.339], [4.663, 2.246, 23.613], [1.141, 0.773, 14.65], [2.664, 2.753, 19.462], [1.162, 0.876, 22.136], [9.873, 8.249, 19.652], [1.056, 6.372, 19.96], [1.162, 7.487, 23.596], [10.065, 5.232, 18.96], [1.162, 4.685, 23.654], [9.894, 2.062, 19.534], [6.377, 7.463, 17.55], [2.653, 4.44, 18.395], [6.412, 5.009, 21.832], [8.165, 7.493, 23.591], [6.407, 2.288, 21.653], [2.914, 5.006, 21.84], [2.945, 7.706, 19.479], [8.163, 6.126, 22.118], [1.208, 1.118, 20.017], [4.664, 4.69, 23.654], [4.604, 0.681, 20.007], [2.912, 8.784, 23.228], [1.328, 8.916, 19.659], [6.69, 3.161, 19.564], [1.158, 2.242, 23.61], [8.676, 3.754, 19.513], [5.692, 10.204, 18.098], [4.685, 3.301, 19.374], [6.414, 7.539, 21.639], [6.487, 5.062, 18.827], [0.701, 3.576, 19.546], [8.025, 2.268, 15.504], [4.582, 6.314, 20.017], [4.818, 8.755, 19.677], [4.666, 7.492, 23.591], [3.677, 6.962, 17.676], [6.55, 7.075, 19.514], [2.912, 10.26, 21.844], [6.931, 2.369, 17.637], [3.134, 9.345, 17.93], [4.662, 6.125, 22.119], [8.05, 0.444, 14.704], [8.709, 5.337, 15.207], [5.291, 8.511, 15.06], [8.924, 3.775, 13.126], [9.738, 9.84, 14.603], [4.493, 4.537, 16.277], [6.114, 0.356, 14.202], [7.792, 9.957, 16.425], [4.971, 10.101, 19.31], [10.172, 4.68, 17.043], [9.212, 1.826, 17.538], [8.092, 2.27, 16.906], [8.544, 7.522, 16.09], [9.818, 4.687, 15.661], [2.044, 3.652, 16.165], [2.286, 1.695, 17.81], [0.394, 10.249, 15.231], [5.607, 3.124, 14.904], [7.953, 1.276, 19.97]]}, "run_times": ["melt and quench of 2 cells with the learned potential PET-MAD, 64 runs (162 atoms): 2,868 to 6,389 s each on 4 vCPUs (AMD EPYC).", "r²SCAN relaxation, 128 runs (162 atoms): 114 to 1,656 s each on 16 vCPUs (AMD EPYC, Intel Xeon).", "HSE06 single point, 4 runs (162 atoms): 556 to 766 s each on 16 vCPUs (AMD EPYC, Intel Xeon)."]}